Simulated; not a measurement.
{"formula": "LiPdPtGa", "space_group": "I-4m2", "property": "optical response and colour of a metal", "method": {"name": "r²SCAN", "program": "dft", "known_error": "In our tests on 21 metals, its reflectance near 633 nm missed the measured one by 4 percentage points in the median, but by 19 to 28 in copper, TiN and AuAl₂, and in an earlier test by 38 in VN."}, "notes": ["The spectrum is that of independent particles, without local fields or spin–orbit coupling. The free electrons' damping isn't calculated, but taken as 0.1 eV. The transitions between bands are smeared by 0.1 eV, and their lifetimes, which would smooth peaks and dips, are left out.", "A reflectance is a flat surface's at normal incidence, and the colour is that of its mirror reflection in daylight. They and ε are means over polarisations. The film is free-standing and has that mean ε, and the sunlight is AM1.5G. The sphere is far smaller than the wavelength, and a value for a range is a mean over photon energy.", "The lowest plasmon is taken as the first energy at which ε₁ rises through zero with an ε₂ under 2, or under 5 if that zero is sharp. The strongest peak of energy loss can lie far higher. Over 8 eV ε₁ often grazes zero, so the plasmon can be many eV wide, and another zero could have counted. Its energy hasn't been tested against measurement."], "structure": {"cell": {"a": 4.079, "c": 6.509}, "sites": [["Li", "2a", 0, 0, 0], ["Pd", "2c", 0, 0.5, 0.25], ["Pt", "2d", 0, 0.5, 0.75], ["Ga", "2b", 0, 0, 0.5]], "relaxed_in": "r²SCAN", "starting_structure": "a guess, made by putting other elements into another crystal's structure, and relaxing or resizing it with learned potentials"}, "values": {"unscreened_plasma_energy_of_free_electrons_eV": 6.96, "least_unscreened_plasma_energy_over_polarisations_eV": 5.9, "polarisation_of_plasmon_and_onset": "along c", "lowest_plasmon_eV": 17.63, "interband_onset_eV": null, "reflectance_percent": {"450 nm": 54, "550 nm": 61, "633 nm": 66, "650 nm": 66}, "permittivity_at_633_nm": {"ε1": -8.8, "ε2": 15}, "interband_ε2": {"0.5 eV": 21, "0.75 eV": 34, "1 eV": 24, "1.25 eV": 19, "1.5 eV": 17, "2 eV": 14, "3 eV": 9.5, "5 eV": 5.6}, "plasmonic_quality_−ε1/ε2_at_633_nm": 0.59, "colour_CIELAB": {"L*": 83, "a*": 1, "b*": 7, "C*": 7}, "sunlight_absorbed_by_an_opaque_piece_percent": 32, "daylight_through_a_10_nm_film_percent": 31, "width_of_hyperbolic_range_eV": 0.0, "absorption_of_a_small_sphere_in_water_um2_per_um3": {"400 to 700 nm": 22, "700 to 1350 nm": 4.3}, "mean_interband_ε2_from_800_to_2500_nm": 24}, "ground_state": {"method": "r²SCAN", "program": "dft", "energy_above_hull_meV_per_atom": 0, "magnetic_order": "none"}, "notes_on_the_results": {"notes": ["The free electrons' plasma energy is 6.96 eV (5.9 across c and 8.7 along c). The plasmon is given for light polarised along c, where the crystal conducts best. That polarisation's ε₁ first rises through zero at 4.22 eV, but with an ε₂ of 5.7 that is too damped to count as a plasmon. The lowest zero that is sharp, or has little loss, is the plasmon at 17.63 eV.", "Up to 8 eV, the mean ε₂ of the transitions between bands has a local peak of 35 at 0.7 eV. For light polarised along c, the ε₂ of the transitions between bands is already over 1 at 0.3 eV, the lowest energy that is looked at, so no onset is given. A clear window, in which it stays under 1 just above the plasmon, is looked for only where the plasmon lies under 5 eV.", "At 633 nm, by axis, ε is −6.1 + 18i across c and −14 + 8.7i along c. Depending on the polarisation, it reflects 59% across c and 78% along c, a contrast of 18 points by the unrounded values.", "The absorption of a small sphere of it in water has no strong, clear peak between 0.5 and 5 eV, but rises to 77 μm² per μm³ by 5 eV. The sphere's plasmon needs ε₁ near −3.5 and a small ε₂.", "From 6.29 eV to 7.79 eV, ε₁ is negative for one polarisation and positive for another, and that is the widest of several such stretches. But to count as hyperbolic it has to be larger in size than ε₂ in both, and no such range is 0.05 eV wide. Within that stretch it comes nearest at 7.11 eV, where ε is 0.47 + 4.5i across c and −0.42 + 4.3i along c."]}, "run_times": {"this_property": ["r²SCAN single point with independent-particle optics (4 atoms, 1,152 k-points, 288-point k-mesh for the optics, 56 bands, k·p interpolation between the k-points): 70 s on 4 vCPUs (Intel Xeon)."]}}